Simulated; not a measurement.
{"formula": "BP", "space_group": "P6_3mc", "property": "Raman spectrum", "method": {"name": "harmonic modes at Γ, from force constants, Born charges and Raman tensors by perturbation theory in r²SCAN, with Placzek's formula for a powder's areas at 532 nm and 300 K, off resonance", "program": "The DFT code, with our own scripts for the modes, their symmetries and their areas", "known_error": "In our tests on 40 insulators, half of 110 measured Raman lines were met within 1.4%, and nine in ten within 7%; the line of largest area was the one that is measured strongest in 8 of 10 crystals (whose spectra we took from memory), and no efficiency was set against a measured one."}, "notes": ["Strongest means of largest area. Widths aren't calculated, and a narrow line may stand taller.", "Only a few kinds of bond are examined in naming a mode's motion, so it may also stretch others.", "Polar modes are given at their transverse frequencies, with only the Raman area that is scattered within about 15 cm⁻¹ of those. Their longitudinal and oblique waves scatter at other frequencies, and are left out of the lines, the total and the shares.", "The remaining notes are on the crystal's structure and ground state.", "A real form can lie above another if it is made at high pressure or temperature. DFT can also misrank two forms, as r²SCAN puts rutile above anatase, and hcp Co above bcc.", "The gap in r²SCAN is typically 20 to 30% too narrow, by our tests."], "caution": "Some of these results are doubtful; see the notes after them.", "structure": {"cell": {"a": 3.191, "c": 5.295}, "sites": [["B", "2b", "1/3", "2/3", 0], ["P", "2b", "1/3", "2/3", 0.3742]], "relaxed_in": "r²SCAN", "starting_structure": "a calculated one from the Materials Project"}, "values": {"lines_allowed_by_symmetry": 4, "strongest_line_cm-1": 806, "strongest_line_percent_of_area": 53, "strongest_line_efficiency_1e-9_per_cm_per_sr": 810, "total_efficiency_1e-9_per_cm_per_sr": 1500, "lines": [{"frequency_cm-1": 224, "symmetry": "E2", "area_percent_of_strongest": 3, "kinetic_energy_and_motion": "P 76%, B 24%"}, {"frequency_cm-1": 771, "symmetry": "E2", "area_percent_of_strongest": 48, "kinetic_energy_and_motion": "B 76%, P 24%; stretches B–P"}, {"frequency_cm-1": 806, "symmetry": "A1", "area_percent_of_strongest": 100, "kinetic_energy_and_motion": "B 74%, P 26%; stretches B–P"}, {"frequency_cm-1": 815, "symmetry": "E1", "area_percent_of_strongest": 37, "kinetic_energy_and_motion": "B 74%, P 26%; stretches B–P"}], "optical_modes_by_where_symmetry_allows_them": {"Raman": "2E2", "Raman and infrared": "A1 + E1", "neither Raman nor infrared": "2B1"}, "mean_electronic_permittivity": 8.68}, "measured": ["Measured on BP (zincblende, F-43m): electronic permittivity 8.6.", "Measured on BP (F-43m): electronic permittivity 7.8 (300 K).", "Measured on BP (zinc-blende, F-43m): electronic permittivity 8.2."], "ground_state": {"method": "r²SCAN", "program": "dft", "energy_above_hull_meV_per_atom": 14, "magnetic_order": "none"}, "notes_on_the_results": {"notes": ["In the vibration at 806 cm⁻¹, with the largest move of an atom taken as 0.1 Å, the first-order changes of length include −0.05 to +0.13 Å for B–P (1.96 to 1.98 Å long, and changing most at 1.98).", "With a least direct gap of only 2.90 eV in r²SCAN, the Raman strengths are rough, and in our test a gap of 1.2 eV gave ZnO the wrong strongest line. They grow fast as a gap narrows, so any error in the gap shows in them, and a laser of 2.33 eV that is near the real gap, or above it, gives other strengths, by resonance.", "A separate calculation of its harmonic spectrum, by frozen waves, found no imaginary mode at its own wavevectors.", "The remaining notes are on the crystal's structure and ground state.", "The crystal lies 14 meV per atom above another structure of this formula, a measured one (COD 9008835) in space group F-43m."]}, "run_times": {"this_property": ["r²SCAN DFPT Γ-point phonons, permittivity and Born charges with their ground state (4 atoms, 405 k-points, further k-points of its own for the field's response): 23 s on 4 vCPUs (Intel Xeon).", "r²SCAN DFPT Raman tensors and χ⁽²⁾ with their ground state (4 atoms, 245 k-points, 1,008-point k-mesh for the density and further k-points of its own for the field's response): 13 s on 16 vCPUs (AMD EPYC).", "Together these used 5.0 vCPU-minutes."]}}